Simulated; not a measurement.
{"material": "amorphous Ge₃₀As₆Te₆₄", "nominal_atomic_percent": {"As": 6.0, "Ge": 30.0, "Te": 64.0}, "how_its_cells_were_made": "A learned potential (a NEP) cooled 6 melts of about 100 atoms (starting temperature 1200 K) at 0.7 K/ps, under 0.3 GPa, and another, PET-MAD, annealed them. VASP, in r²SCAN+rVV10 without spin, then relaxed each glass's atoms and volume at 0 K. The melts were cooled under a load, which was chosen to bring six trial glasses near their measured densities. So fast a quench leaves more disorder than a real glass has, and the composition may really crystallise or unmix.", "cell": "Number 1 of 6. One cell's values scatter about the glass's.", "atoms_in_the_cell": {"As": 6, "Ge": 30, "Te": 64}, "structure": {"method": "A learned potential's quench, last relaxed in r²SCAN+rVV10 by our DFT code.", "cubic_cell_side_angstrom": 14.939, "positions_angstrom": {"As": [[12.44, 10.75, 9.09], [1.34, 3.32, 8.19], [8.77, 2.81, 9.49], [12.26, 8.43, 8.15], [13.58, 5.49, 5.84], [4.71, 0.03, 11.76]], "Ge": [[3.66, 13.18, 0.17], [8.04, 5.48, 14.4], [3.03, 2.7, 5.2], [6.58, 14.57, 8.26], [9.35, 5.83, 6.67], [10.66, 5.84, 2.89], [12.4, 2.77, 1.13], [6.01, 3.6, 11.85], [7.73, 14.22, 3.84], [11.21, 13.5, 1.67], [3.34, 12.06, 6.67], [5.96, 12.89, 12.11], [10.59, 14.6, 8.25], [1.95, 10.17, 2.21], [13.22, 9.61, 11.11], [0.86, 0.9, 2.24], [2.64, 5.34, 12.21], [13.42, 14.65, 14.21], [5.63, 10.91, 9.09], [14.68, 10.95, 7.92], [14.39, 4.07, 3.87], [13.82, 0.54, 10.32], [4.82, 14.31, 3.66], [5.38, 5.86, 7.51], [0.61, 7.69, 13.45], [14.92, 9.92, 3.76], [10.56, 11.69, 4.8], [7.74, 6.27, 3.34], [0.17, 6.65, 9.97], [14.41, 9.51, 14.74]], "Te": [[14.86, 1.88, 14.74], [9.18, 2.52, 2.46], [4.81, 10.52, 11.9], [0.0, 5.22, 12.6], [13.93, 13.42, 11.92], [1.91, 3.43, 2.86], [13.86, 11.65, 5.47], [7.07, 4.17, 1.69], [5.19, 6.77, 2.6], [13.21, 14.55, 7.93], [13.79, 13.14, 1.41], [3.67, 3.06, 12.87], [11.83, 2.0, 11.07], [5.65, 9.17, 1.38], [7.65, 12.71, 10.08], [7.61, 2.07, 13.19], [9.37, 1.77, 7.18], [1.83, 12.58, 8.81], [9.46, 5.36, 9.2], [1.01, 2.01, 10.48], [10.84, 0.15, 14.59], [11.62, 6.54, 13.97], [9.39, 7.61, 0.26], [7.13, 8.63, 8.96], [1.23, 1.29, 6.46], [14.89, 8.28, 7.59], [3.32, 9.53, 7.63], [4.03, 14.81, 9.24], [0.87, 9.18, 11.24], [10.61, 14.33, 4.09], [9.64, 12.36, 7.27], [6.12, 2.94, 9.29], [12.4, 10.52, 13.4], [11.17, 4.41, 5.28], [2.41, 13.29, 4.53], [3.67, 0.58, 1.5], [9.81, 3.91, 13.35], [13.13, 1.82, 3.64], [3.19, 5.16, 5.99], [3.21, 7.36, 13.78], [13.79, 4.21, 8.18], [11.22, 8.17, 4.2], [5.33, 1.61, 5.06], [6.43, 6.12, 12.4], [7.2, 4.76, 5.61], [13.3, 5.38, 1.84], [5.94, 12.49, 6.56], [1.61, 11.13, 14.75], [13.04, 9.38, 2.01], [7.12, 9.43, 13.18], [8.04, 11.52, 3.46], [10.05, 14.76, 10.83], [8.87, 9.26, 11.05], [9.69, 11.38, 1.24], [4.28, 10.95, 3.09], [2.92, 5.96, 9.72], [1.04, 7.69, 4.62], [1.84, 7.57, 1.93], [6.35, 12.82, 14.72], [12.16, 7.28, 10.58], [2.55, 14.02, 12.78], [5.25, 8.26, 6.14], [7.8, 0.26, 1.33], [9.16, 8.36, 6.04]]}}, "density": {"method": "The volume that VASP's r²SCAN+rVV10 gave after the learned potential's quench.", "known_error": "It was about 4% under the measured density in 32 chalcogenide glasses and films.", "g_per_cm3": 5.38}, "thermal_conductivity": {"method": "Calculated by the harmonic theory of Allen and Feldman, in r²SCAN+rVV10 without spin, by our plane-wave PAW DFT code. That relaxed the cell's atoms again at its volume, to 0.003 eV/Å, and found its force constants by perturbation theory, at 300 eV and Γ. They were interpolated to 4×4×4 wavevectors, with the long-ranged forces of the Born charges. A mode's diffusivity sums its couplings to the others by the heat flux, and we gave that sum's delta function a Gaussian's standard deviation of 0.29 meV, which is four spacings of the lower half of the modes. The modes have Bose–Einstein statistics, and the structure is frozen at every temperature. Anharmonicity, the long free paths of sound waves, any electrons' heat and a film's interfaces are left out.", "known_error": "It usually reads low, and it failed its check on changes. For about 35 chalcogenide glasses and films at room temperature, it gave a median of about 0.75 of the measured value, and 0.6 to 1.15 for eight in ten. Most bulk selenides read about 0.7, as did Ge₂Sb₂Te₅, the best-measured film, while one laboratory's films and two Te-rich glasses mostly read high. It followed the changes among bulk Ge–Ga–Se glasses, but among like tellurides it did worse than assuming none. Other temperatures are unchecked, and many such glasses soften or crystallise below 600 K.", "at_300_k_w_per_m_k": 0.132, "along_x_y_and_z_at_300_k_w_per_m_k": [0.134, 0.122, 0.139], "by_temperature_w_per_m_k": {"100 K": 0.124, "150 K": 0.129, "200 K": 0.13, "250 K": 0.131, "300 K": 0.132, "400 K": 0.132, "500 K": 0.133, "600 K": 0.133}}, "dielectric_response": {"method": "Perturbation theory in r²SCAN+rVV10 by our DFT code, on one shifted k-point, with the ions' part from the harmonic modes at Γ. One soft mode can dominate that part in a cell.", "known_error": "These weren't checked against measurements, and defect levels in a quenched cell's gap can inflate them. In 99 chalcogenide cells the electronic constant was a median 6% above that of a method in VASP, and the static one 9%. In this cell, the program warned that the k-points may be too few for this response.", "electronic_dielectric_constant": 15.8, "static_dielectric_constant": 28.5, "mean_born_charges_e": {"As": 0.79, "Ge": 2.12, "Te": -1.07}}, "run_times": ["r²SCAN+rVV10 relaxation, perturbation theory with a field and Allen–Feldman sums in our DFT code (100 atoms): 2,954 s on 16 vCPUs (AMD EPYC)."]}